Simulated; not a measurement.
{"formula": "Ti5NbAl2", "space_group": "I4/mmm", "property": "plasma frequency and Fermi velocity", "method": {"name": "r²SCAN", "program": "The DFT code and BoltzTraP2 26.3.1", "known_error": "In our tests on 28 metals, its plasma frequencies missed the measured ones by 13% in the median and were mostly too high, most of all in the magnets Fe and FeSn, at 1.7 and 2.6 times the measured."}, "notes": ["BoltzTraP2 interpolated the bands from 528 irreducible k-points. The sums over the Fermi surface are at 300 K, without spin–orbit coupling. The plasma frequency is Drude's, unscreened. All electrons are taken to have one mean free path λ, which isn't calculated. Correlations that make electrons heavier are left out.", "These are the figures of the magnetic order that is given, and can change much with that order.", "The remaining notes are on the crystal's structure and ground state.", "r²SCAN can give a metal moments that are too large, or that the real one lacks, and can choose the wrong order."], "structure": {"cell": {"a": 4.639, "c": 12.582}, "sites": [["Ti", "2a", 0, 0, 0], ["Ti", "8g", 0, 0.5, 0.1235], ["Nb", "2b", 0, 0, 0.5], ["Al", "4e", 0, 0, 0.2508]], "relaxed_in": "r²SCAN", "starting_structure": "a calculated one from the Alexandria database"}, "values": {"plasma_frequency_eV": 3.11, "rms_fermi_velocity_1e5_m_per_s": 3.07, "resistivity_times_mean_free_path_1e-16_ohm_m2": 16.3, "lowest_plasma_frequency_eV": 1.64, "highest_plasma_frequency_eV": 3.63, "resistivity_times_mean_free_path_along_best_axis_1e-16_ohm_m2": 12.2, "resistivity_times_mean_free_path_along_worst_axis_1e-16_ohm_m2": 49.0}, "ground_state": {"method": "r²SCAN", "program": "dft", "energy_above_hull_meV_per_atom": 73, "magnetic_order": "antiferromagnetic"}, "notes_on_the_results": {"notes": ["The plasma frequency is 3.63 eV in the ab plane and 1.64 along c, with a root mean square of 3.11. On their own k-mesh, these sums have 0.67 states per eV and atom at the Fermi level.", "The resistivity times λ is 12.2 × 10⁻¹⁶ Ω m² in the ab plane and 49.0 along c, with a harmonic mean of 16.3."]}, "run_times": {"this_property": ["r²SCAN single point with band energies, 7 runs (16 atoms, 392 k-points, spin-polarised): from 25 s (bands at 40 k-points) to 2.6 min (bands at 320 k-points) on 16 vCPUs, summing to 10 min.", "BoltzTraP2, band interpolation and Boltzmann transport, 4 runs (16 atoms, 24 bands): from 6 s (40 irreducible k-points) to 10 s (528 irreducible k-points) on 4 vCPUs (AMD EPYC), summing to 29 s.", "Together these used 2.8 vCPU-hours."]}}